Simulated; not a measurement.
{"formula": "CaMg3SiN4", "space_group": "I4_1/a", "property": "point defect", "of": {"defect": "Si on Mg's site", "site": ["Mg", "16f", 0.0294, 0.094, 0.5612]}, "method": {"name": "HSE06 supercell at one k-point, with the atoms held where r²SCAN left them after a search in PBEsol, and corrected for its size", "program": "VASP 6.6.1, with our DFT code for the band gap and the permittivities, and pydefect 0.10.1 for the correction"}, "notes": ["Only the nearest neighbours are listed, so longer bonds may be left out.", "The remaining notes are on the crystal's structure and ground state.", "The gap in r²SCAN is typically 20 to 30% too narrow, by our tests."], "caution": "Some of these results are doubtful; see the notes after them.", "values": {"host_band_gap_eV": 3.7, "stable_charges": [2, 1, 0], "further_charges_may_be_stable": true, "transition_levels": [{"charges": "+2/+1", "above_valence_band_eV": 3.2, "below_conduction_band_eV": 0.5}, {"charges": "+1/0", "above_valence_band_eV": 3.46, "below_conduction_band_eV": 0.24}]}, "structure": {"origin_choice": 2, "cell": {"a": 11.376, "c": 13.413}, "sites": [["Ca", "16f", 0.2255, 0.0148, 0.4037], ["Mg", "16f", 0.0067, 0.3841, 0.3221], ["Mg", "16f", 0.0155, 0.0886, 0.0605], ["Mg", "16f", 0.0294, 0.094, 0.5612], ["Si", "16f", 0.0399, 0.0693, 0.8032], ["N", "16f", 0.0398, 0.3992, 0.9137], ["N", "16f", 0.0539, 0.4289, 0.699], ["N", "16f", 0.0877, 0.4226, 0.1843], ["N", "16f", 0.0992, 0.42, 0.4537]], "relaxed_in": "r²SCAN", "starting_structure": "a measured one from the Crystallography Open Database"}, "ground_state": {"method": "r²SCAN", "program": "our DFT code", "energy_above_hull_meV_per_atom": 0, "magnetic_order": "none"}, "notes_on_the_results": {"notes": ["Charges from +2 to 0 were calculated, in a supercell of 72 atoms whose images lie 10.5 Å apart. There, at one mean-value k-point, away from Γ, VASP relaxed 13 defect structures with PBEsol, and then, with r²SCAN, the best at each charge that the defect held. A relaxation stops, often at its first step in the second functional, once it is predicted to gain under 4 meV more in the first or 8 meV in the second, and that gain is counted. One that runs out of steps may have up to 50 meV left. The size correction (after Kumagai and Oba) uses a static permittivity of 12.6 to 15.0 by axis. Of three sites it is on the one that is lowest at a charge of +2, by 0.17 and 0.59 eV in PBEsol. Its other charges were started only there, and on another site its levels may differ.", "VASP then ran HSE06 on three of the defect's structures and on the perfect cell, with the atoms held. Those are the states that were stable in r²SCAN or might become so, and the hybrid hasn't tested any other charge. The valence-band top is the perfect cell's highest level, moved by r²SCAN's step from its k-point to the true top, and the gap of 3.7 eV is HSE06's by our DFT code.", "As the Fermi level rises through the gap, the defect's charge goes from +2 to +1, then 0. (+2/+1) lies 3.20 eV above the valence-band top and 0.50 eV below the conduction-band bottom. (+1/0) lies 3.46 eV above the valence-band top and 0.24 eV below the conduction-band bottom. No negative state was found to be stable in the gap.", "Counting from the valence-band top, the study from r²SCAN's energies, in the same gap, has (+2/+1) at 3.20 eV; (+1/0) at 3.49 eV.", "At a charge of +2, it has 4 N at 1.76 to 1.82 Å, where Mg had 4 N at 2.06 to 2.14 Å. At a charge of +1, with one unpaired electron and 60% of the atoms' spin on four N and one Mg, it has 4 N at 1.74 to 1.82 Å, where Mg had 4 N at 2.06 to 2.14 Å. At a charge of 0, it has 3 N at 1.81 to 1.86 Å, where Mg had 4 N at 2.06 to 2.14 Å (of which 1 N is now 3.04 Å away), and lies 0.8 Å off the site.", "No run was made at a negative charge, since the search stops where PBEsol shows no level of the defect's own for more electrons, so such a state isn't ruled out.", "HSE06 often makes so wide a gap too narrow, by a few tenths of an eV or, in the widest, by over 2 eV, so levels may lie further from one edge or both than is given, and one just inside the true gap may be missed."], "on_the_method": {"known_error": "This sort of defect wasn't checked systematically, but donors' levels deeper than 0.1 eV were 0.3 eV from measured ones on average, and anion vacancies' 0.5 eV."}}, "run_times": {"this_property": ["Our DFT code, r²SCAN single point (72 atoms, 16 k-points): 9 s on 16 vCPUs (AMD EPYC).", "Our DFT code, HSE06 single point with band energies (72 atoms, 2×2×2 k-mesh, bands at 1 k-point): 2.9 min on 32 vCPUs (AMD EPYC).", "Our DFT code, r²SCAN single point with band energies (72 atoms, 3×3×3 k-mesh, bands at 4 k-points): 15 s on 16 vCPUs (AMD EPYC).", "Our DFT code, r²SCAN DFPT Γ-point phonons, permittivity and Born charges with their ground state (72 atoms, 16 k-points, further k-points of its own for the field's response): 6.1 min on 16 vCPUs (AMD EPYC).", "pydefect, finite-size charge corrections, 13 runs: 2 to 3 s each on 4 vCPUs, summing to 28 s.", "Its runs, timed or not, include those on the perfect crystal, and the semilocal search for the defect's structures."]}}